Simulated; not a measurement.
{"formula": "Cs2ScBr5", "space_group": "I4mm", "property": "Bader charges", "method": {"name": "r²SCAN+rVV10, with Bader's analysis of the density", "program": "our DFT code", "known_error": "In our tests on over 100 crystals, our DFT code's and VASP's mean charges of an element differed by 0.01 e in the median, and by about 0.3 e at most, in perchlorates, where our DFT code's match a calculation with all the electrons."}, "notes": ["Sites are numbered by element in the order of the structure's list, and are given only where an element's atoms differ by 0.05 e or more.", "A Bader charge is not an oxidation state: in a salt it's usually smaller, and in an alloy it also counts how the atoms share the space.", "Our own script averages the atoms' charges, and gives any maximum of the density on a bond between two like atoms of a non-metal or metalloid to those atoms.", "The remaining notes are on the crystal's structure and ground state.", "The gap of a halide in r²SCAN+rVV10 is typically 25 to 35% too narrow, by our tests."], "caution": "The crystal's structure or ground state is in some doubt; see the notes after the results.", "structure": {"cell": {"a": 7.965, "c": 9.982}, "sites": [["Cs", "4b", 0, 0.5, 0], ["Sc", "2a", 0, 0, 0.2071], ["Br", "2a", 0, 0, 0.9606], ["Br", "8c", 0.2278, 0.2278, 0.2556]], "relaxed_in": "r²SCAN+rVV10", "starting_structure": "a calculated one from the Alexandria database"}, "values": {"mean_charges_e": {"Cs": 0.86, "Sc": 1.88, "Br": -0.72}, "charges_of_unlike_sites_e": {"Br1": -0.65, "Br2": -0.74}, "mean_basin_volumes_Å3": {"Cs": 39.2, "Sc": 11.2, "Br": 40.8}}, "ground_state": {"method": "r²SCAN+rVV10", "program": "our DFT code", "energy_above_hull_meV_per_atom": 65, "magnetic_order": "none"}, "notes_on_the_results": {"notes": ["The basins leave out 7% of the cell, where the density is under 0.001 electrons per bohr³.", "The remaining notes are on the crystal's structure and ground state.", "Another structure of this formula, one from Alexandria in space group P4/mmm, lies 29 meV per atom below the crystal."]}, "run_times": {"this_property": ["Our DFT code, r²SCAN+rVV10 single point with Bader charges (8 atoms, 5×5×5 k-mesh): 30 s on 4 vCPUs (Intel Xeon)."]}}